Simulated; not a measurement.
{"material": "amorphous SiO₂/largely crystalline HfO₂ with an oxide layer of 75% Sn and 25% Sc", "family": "dipole layers between amorphous silica and largely crystalline hafnia", "design": {"dopant": "Sc", "codopant": "Sn", "share": 75}, "added_cations_1e14_per_cm2": {"Sc": 1.81, "Sn": 5.44}, "method": "Learned potentials made this structure. NEP89 quenched the two films, and PET-MAD relaxed them, and then, with every mass set to 25 u, melted the middle of the stack at 5000 K, held it at 3200 K for 4.5 ps, cooled it to 1400 K in 9 ps and then to 100 K, and relaxed it. r²SCAN at 500 eV (PAW, Γ point, dipole correction) then relaxed it for up to 12 steps, towards 0.12 eV/Å. Atoms tagged 0 stayed where the potentials put them, and those tagged 2 moved as one body. The undoped stacks' and crystalline oxides' values were calculated beforehand in the DFT code, with the same PAW files. A threshold shift is the vacuum step of a blank, which is the same stack with a layer of HfO₂, less this stack's.", "check_against_measurements": "This method missed its check: for six elements, differences between mean shifts were 0.32 V off, where 0.25 was allowed and predicting no change gives 0.44. That supports a large change's direction, and not its size. The other quantities are unchecked. Measured with Sc alone, in other stacks: −0.05 V for a whole film of its oxide, with fixed charge taken out (Adachi et al., ECS Transactions 11(4), 157, 2007). No measured shift was compared for Sn.", "limits": "There is no silicon channel, gate metal or fixed charge, and the layer was put at the interface by hand. The potentials have no explicit long-range electrostatics. PET-MAD's energies favour large dipoles more than r²SCAN's do, so it probably exaggerates differences between layers. The slab's free faces can set its gap. The melt's height is fixed by an assumed volume for each oxide, which the added thickness mostly repeats.", "note": "This is one small glass. Its step scatters from glass to glass by 0.6 to 1.2 V, depending on the layer, so only the mean of many is a prediction. A state's shares are as the DFT code divides it among the atoms, and another division would give other shares.", "zero_of_the_shifts": "The blank only adds HfO₂ to HfO₂, which should shift nothing, yet its vacuum step lies 0.26 ± 0.05 V from that of the stack with no layer, for an unknown cause. So the zero of these shifts is unsure by about that much, and those from the blank were mostly more negative than the measured ones. This layer's mean shift is negative from the blank and positive from the stack with no layer, so the calculation doesn't show which way it moves a threshold.", "threshold_shift_of_all_cells_V": {"mean": -0.063, "standard_error": 0.071, "cells": 120, "mean_from_the_stack_with_no_layer": 0.221}, "r2SCAN": {"vacuum_step_hafnia_less_silica_eV": -2.868, "slab_gap_eV": 2.442, "highest_filled_state_shares": {"O": 0.96, "Si": 0.03, "Hf": 0.0, "Sn": 0.01, "Sc": 0.0}, "lowest_empty_state_shares": {"O": 0.54, "Si": 0.0, "Hf": 0.16, "Sn": 0.29, "Sc": 0.0}, "threshold_shift_V": 1.698, "largest_force_left_eV_per_angstrom": 0.098, "dopants": {"Sc": {"effective_coordination_number": 5.22, "oxygen_bond_angstrom": 2.078, "share_of_its_oxygens_on_Si": 0.18, "share_of_its_oxygens_on_Hf": 0.73}, "Sn": {"effective_coordination_number": 4.93, "oxygen_bond_angstrom": 2.034, "share_of_its_oxygens_on_Si": 0.31, "share_of_its_oxygens_on_Hf": 0.62}}, "Si_O_Si_bridges": 43, "oxygens_on_one_Si": 10, "O_O_bonds": 0}, "structure_from_the_learned_potentials": {"cell_angstrom": [10.5, 10.5, 29.0], "elements": "O O O O O Si Si O O O O O O O Si O O Si O O O Si Si Si Si O O Si O O O Si O Si O O O O O O O Si O O O Si O Si O O Si Si O O Si O Si O O Si Si O O O Si O Si O O Si O Si Hf Hf Hf Hf Hf O O O O Hf O O Hf O Hf Hf Hf O O O O Hf O Hf O O O O O O O O O O O O O O O Hf Hf O Hf O Hf O O O Hf O Hf O O O O Hf O Hf O Hf Hf Hf O O O O O O O O O Hf O O Sn O O O O O O Sn O Sc Sn O Sc O O O Sn O O Sn Sn", "tags": "11101111001111100001111010001011000001101101100001000001001011000110000121212121212221212211122211122221221121121221221211112211111121221221221111111111111111111111111", "positions_angstrom": [[6.641, 9.819, 16.768], [2.321, 8.027, 10.768], [2.153, 4.422, 10.053], [6.349, 4.383, 5.815], [7.011, 8.873, 9.444], [4.895, 6.996, 13.314], [2.101, 3.793, 11.551], [3.267, 7.291, 13.318], [3.03, 7.819, 6.167], [0.044, 4.913, 8.546], [10.358, 0.453, 9.8], [8.424, 3.692, 12.163], [7.387, 9.322, 12.092], [7.885, 1.025, 10.907], [2.096, 8.033, 12.382], [4.617, 9.996, 6.336], [5.6, 1.878, 5.821], [1.66, 4.864, 8.602], [2.139, 3.711, 7.57], [1.978, 9.579, 12.869], [7.84, 7.006, 11.175], [6.965, 3.45, 11.447], [2.494, 9.065, 9.498], [7.954, 4.515, 6.079], [6.393, 6.344, 10.882], [3.749, 8.804, 8.516], [10.024, 2.492, 7.501], [2.183, 3.877, 5.949], [6.727, 3.061, 9.851], [4.959, 3.397, 7.895], [10.095, 1.703, 12.074], [9.875, 3.175, 12.711], [3.728, 3.622, 5.519], [8.817, 10.15, 6.216], [9.662, 0.844, 5.484], [1.021, 2.878, 5.353], [1.15, 9.013, 8.514], [6.065, 2.514, 12.399], [6.213, 6.434, 9.269], [2.187, 6.271, 8.007], [3.254, 4.493, 12.383], [3.459, 1.122, 11.044], [5.723, 0.973, 8.294], [9.474, 8.641, 10.141], [2.707, 0.03, 10.124], [6.803, 7.678, 8.366], [1.872, 5.429, 5.54], [10.202, 9.527, 8.998], [5.679, 7.827, 7.197], [4.378, 0.347, 12.197], [5.149, 3.364, 6.267], [10.038, 2.383, 5.873], [9.385, 9.998, 7.717], [8.171, 4.303, 7.695], [5.798, 0.552, 6.712], [4.345, 2.087, 10.121], [9.48, 3.697, 8.443], [8.848, 3.365, 5.333], [2.358, 2.15, 11.672], [4.233, 8.568, 7.002], [7.963, 8.581, 10.778], [9.393, 2.927, 9.849], [7.244, 10.468, 6.332], [8.555, 5.945, 5.563], [9.135, 7.288, 6.282], [6.275, 4.891, 11.482], [5.493, 2.398, 9.054], [8.223, 7.359, 7.641], [0.26, 7.228, 6.46], [1.817, 6.752, 6.495], [8.934, 8.699, 5.481], [9.408, 1.462, 10.616], [1.015, 1.435, 23.231], [2.404, 3.009, 18.335], [3.61, 3.185, 22.146], [10.486, 8.254, 19.498], [8.858, 6.685, 22.122], [3.76, 3.039, 19.961], [2.493, 4.933, 21.85], [6.418, 5.065, 18.15], [7.738, 4.936, 21.838], [5.422, 1.369, 15.846], [4.98, 3.189, 23.619], [7.423, 10.179, 23.656], [6.275, 1.433, 23.242], [6.348, 1.76, 17.703], [3.611, 6.686, 22.143], [9.788, 4.096, 15.993], [8.856, 10.184, 22.122], [2.167, 3.182, 23.667], [1.1, 6.437, 19.084], [0.643, 3.718, 17.53], [6.652, 7.673, 19.078], [6.275, 4.934, 23.239], [10.225, 3.184, 23.598], [1.019, 4.932, 23.233], [3.282, 4.837, 18.171], [9.033, 4.951, 18.043], [5.135, 3.44, 15.771], [5.02, 1.441, 21.66], [5.02, 8.435, 21.659], [7.424, 6.685, 23.653], [2.166, 6.685, 23.659], [3.797, 1.481, 17.748], [7.739, 8.434, 21.835], [10.267, 1.438, 21.641], [7.766, 3.858, 16.216], [9.033, 3.207, 19.944], [10.268, 8.439, 21.643], [4.0, 6.795, 19.894], [6.439, 10.306, 19.602], [6.276, 8.432, 23.238], [7.965, 6.706, 18.067], [7.423, 3.186, 23.656], [1.019, 8.436, 23.23], [4.6, 6.558, 16.616], [3.608, 10.188, 22.142], [4.979, 10.188, 23.614], [1.682, 0.008, 15.77], [2.164, 10.185, 23.663], [2.598, 10.236, 17.442], [9.178, 6.639, 19.974], [7.592, 3.271, 18.318], [6.276, 3.148, 19.821], [10.226, 6.686, 23.597], [4.979, 6.686, 23.619], [3.882, 10.303, 20.02], [5.138, 1.464, 19.46], [6.524, 0.77, 14.403], [2.84, 6.863, 17.874], [1.96, 7.348, 16.213], [10.466, 4.84, 19.481], [8.856, 3.186, 22.123], [10.317, 1.568, 19.544], [2.492, 1.437, 21.848], [10.267, 4.933, 21.645], [4.227, 10.04, 15.731], [2.494, 8.438, 21.849], [5.018, 4.939, 21.66], [1.378, 1.084, 18.451], [10.223, 10.19, 23.596], [7.739, 1.434, 21.844], [9.436, 10.161, 19.919], [5.048, 8.624, 19.632], [0.842, 7.176, 12.953], [3.725, 1.831, 14.58], [6.523, 0.571, 12.423], [2.277, 4.611, 15.049], [4.074, 8.665, 17.834], [0.622, 4.091, 12.185], [5.56, 8.199, 14.155], [9.095, 8.474, 17.995], [7.151, 6.902, 16.236], [5.479, 8.342, 16.108], [5.265, 7.141, 11.75], [4.892, 4.811, 19.543], [2.926, 0.097, 14.201], [10.087, 5.863, 15.387], [3.829, 3.857, 14.121], [1.62, 8.837, 18.576], [9.945, 3.106, 14.321], [8.893, 1.458, 18.054], [6.044, 5.17, 16.008], [1.137, 3.215, 19.937], [5.228, 5.576, 14.098], [1.384, 6.292, 14.639], [7.914, 10.185, 18.247]]}, "structure_after_r2SCAN": {"cell_angstrom": [10.5, 10.5, 29.0], "elements": "O O O O O Si Si O O O O O O O Si O O Si O O O Si Si Si Si O O Si O O O Si O Si O O O O O O O Si O O O Si O Si O O Si Si O O Si O Si O O Si Si O O O Si O Si O O Si O Si Hf Hf Hf Hf Hf O O O O Hf O O Hf O Hf Hf Hf O O O O Hf O Hf O O O O O O O O O O O O O O O Hf Hf O Hf O Hf O O O Hf O Hf O O O O Hf O Hf O Hf Hf Hf O O O O O O O O O Hf O O Sn O O O O O O Sn O Sc Sn O Sc O O O Sn O O Sn Sn", "tags": "11101111001111100001111010001011000001101101100001000001001011000110000121212121212221212211122211122221221121121221221211112211111121221221221111111111111111111111111", "positions_angstrom": [[6.687, 10.095, 16.666], [2.311, 8.104, 10.741], [2.206, 4.433, 10.033], [6.349, 4.383, 5.815], [6.99, 8.869, 9.454], [4.838, 7.186, 13.208], [2.085, 3.831, 11.523], [3.201, 7.4, 13.251], [3.03, 7.819, 6.167], [0.044, 4.913, 8.546], [10.386, 0.44, 9.826], [8.387, 3.808, 12.082], [7.397, 9.338, 12.099], [7.891, 0.975, 10.819], [2.041, 8.189, 12.328], [4.617, 9.996, 6.336], [5.6, 1.878, 5.821], [1.66, 4.864, 8.602], [2.139, 3.711, 7.57], [1.968, 9.721, 12.835], [7.791, 7.017, 11.191], [6.927, 3.525, 11.394], [2.495, 9.11, 9.464], [7.954, 4.515, 6.079], [6.341, 6.376, 10.853], [3.749, 8.804, 8.516], [10.024, 2.492, 7.501], [2.183, 3.877, 5.949], [6.745, 3.092, 9.816], [4.959, 3.397, 7.895], [10.006, 1.754, 12.091], [9.829, 3.274, 12.626], [3.728, 3.622, 5.519], [8.817, 10.15, 6.216], [9.662, 0.844, 5.484], [1.021, 2.878, 5.353], [1.15, 9.013, 8.514], [6.091, 2.53, 12.331], [6.215, 6.421, 9.244], [2.187, 6.271, 8.007], [3.202, 4.547, 12.388], [3.443, 1.178, 11.0], [5.723, 0.973, 8.294], [9.461, 8.636, 10.136], [2.73, 0.084, 10.071], [6.803, 7.678, 8.366], [1.872, 5.429, 5.54], [10.202, 9.527, 8.998], [5.679, 7.827, 7.197], [4.339, 0.431, 12.214], [5.149, 3.364, 6.267], [10.038, 2.383, 5.873], [9.385, 9.998, 7.717], [8.171, 4.303, 7.695], [5.798, 0.552, 6.712], [4.373, 2.128, 10.13], [9.48, 3.697, 8.443], [8.848, 3.365, 5.333], [2.334, 2.181, 11.654], [4.233, 8.568, 7.002], [7.955, 8.586, 10.774], [9.406, 2.922, 9.846], [7.244, 10.468, 6.332], [8.555, 5.945, 5.563], [9.135, 7.288, 6.282], [6.168, 4.931, 11.467], [5.508, 2.406, 9.037], [8.223, 7.359, 7.641], [0.26, 7.228, 6.46], [1.817, 6.752, 6.495], [8.934, 8.699, 5.481], [9.409, 1.459, 10.596], [1.153, 1.77, 23.027], [2.526, 3.317, 18.165], [3.748, 3.52, 21.942], [10.585, 8.582, 19.298], [8.996, 7.02, 21.919], [3.882, 3.35, 19.761], [2.631, 5.268, 21.646], [6.518, 5.384, 17.974], [7.876, 5.271, 21.634], [5.498, 1.639, 15.718], [5.118, 3.524, 23.416], [7.56, 10.514, 23.452], [6.412, 1.768, 23.038], [6.492, 2.029, 17.556], [3.748, 7.022, 21.939], [9.861, 4.351, 15.869], [8.994, 10.52, 21.918], [2.305, 3.517, 23.463], [1.198, 6.768, 18.908], [0.683, 3.969, 17.452], [6.77, 7.94, 18.893], [6.413, 5.27, 23.036], [10.363, 3.519, 23.394], [1.157, 5.267, 23.029], [3.358, 5.159, 18.017], [9.117, 5.267, 17.871], [5.177, 3.724, 15.725], [5.158, 1.776, 21.457], [5.158, 8.77, 21.455], [7.562, 7.02, 23.45], [2.303, 7.02, 23.456], [3.928, 1.768, 17.563], [7.877, 8.769, 21.631], [10.405, 1.773, 21.437], [7.823, 4.165, 16.053], [9.148, 3.533, 19.756], [10.406, 8.774, 21.439], [4.113, 7.126, 19.716], [6.586, 10.615, 19.44], [6.414, 8.767, 23.034], [8.09, 7.039, 17.833], [7.561, 3.521, 23.452], [1.157, 8.771, 23.026], [4.678, 6.85, 16.488], [3.746, 10.523, 21.938], [5.117, 10.523, 23.41], [1.783, 0.334, 15.571], [2.302, 10.52, 23.46], [2.695, 10.543, 17.234], [9.291, 6.975, 19.766], [7.689, 3.592, 18.159], [6.382, 3.476, 19.643], [10.364, 7.021, 23.393], [5.117, 7.021, 23.415], [4.019, 10.625, 19.833], [5.257, 1.77, 19.277], [6.623, 0.926, 14.333], [2.935, 7.194, 17.724], [2.013, 7.646, 16.08], [10.584, 5.157, 19.284], [8.994, 3.521, 21.919], [10.452, 1.919, 19.33], [2.63, 1.772, 21.644], [10.405, 5.268, 21.441], [4.307, 10.314, 15.571], [2.632, 8.774, 21.646], [5.156, 5.274, 21.456], [1.51, 1.404, 18.26], [10.361, 10.526, 23.392], [7.876, 1.769, 21.641], [9.551, 10.506, 19.714], [5.198, 8.943, 19.43], [0.765, 7.359, 12.884], [3.8, 2.096, 14.49], [6.6, 0.62, 12.376], [2.124, 4.818, 15.032], [4.173, 8.976, 17.664], [0.584, 4.141, 12.068], [5.473, 8.448, 13.982], [9.193, 8.817, 17.784], [7.204, 7.22, 16.029], [5.553, 8.628, 15.932], [5.202, 7.238, 11.645], [4.993, 5.148, 19.345], [3.032, 0.352, 13.994], [10.063, 6.164, 15.355], [3.762, 4.115, 14.168], [1.725, 9.157, 18.394], [9.917, 3.309, 14.236], [9.021, 1.795, 17.841], [6.121, 5.454, 15.863], [1.276, 3.542, 19.785], [5.206, 5.798, 14.02], [1.349, 6.558, 14.582], [8.03, 10.538, 18.046]]}, "run_times": ["melt and quench of 2 cells with the learned potential PET-MAD, 64 runs (167 atoms): 2,119 to 5,516 s each on 4 vCPUs (AMD EPYC, Intel Xeon).", "r²SCAN relaxation, 127 runs (167 atoms): 116 to 1,240 s each on 16 vCPUs (AMD EPYC, Intel Xeon).", "HSE06 single point, 4 runs (167 atoms): 439 to 842 s each on 16 vCPUs (AMD EPYC, Intel Xeon)."]}